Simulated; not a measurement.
{"formula": "NaLiSn2Br6", "space_group": "R3", "property": "relaxed structure and formation energy", "method": {"name": "r²SCAN+rVV10", "program": "dft"}, "notes": ["A learned potential took the relaxation's first steps, and DFT finished it. No distortion of lower symmetry was looked for, except any that an order of spins or orbitals brings, so the crystal may be unstable against one.", "The values with spin–orbit coupling rest on a further run, with no atom moved. All the others leave it out.", "The hull is built from a list of measured and predicted phases of these elements, in the same method. Most of those were relaxed by a learned potential and then loosely by DFT, which in a few left the potential's cell as it was.", "A label such as Sn1 counts that element's sites, in the structure's order.", "The formation energy is relative to bcc Na, bcc Li, grey Sn and solid Br₂.", "Our list of phases has no other structure of this formula, so none was compared.", "The gap of a halide in r²SCAN+rVV10 is typically 25 to 35% too narrow, by our tests.", "With spin–orbit coupling a gap in r²SCAN+rVV10 is usually too narrow, so it needn't be nearer the real one than the gap without."], "values": {"formation_energy_eV_per_atom": -1.174, "energy_above_hull_meV_per_atom": 33, "cohesive_energy_eV_per_atom": 3.03, "band_gap_eV": 2.94, "gap_is_direct": false, "least_direct_gap_eV": 3.04, "density_g_per_cm3": 4.05, "volume_Å3_per_atom": 30.62, "magnetic_order": "none", "formation_energy_with_spin_orbit_eV_per_atom": -1.166, "band_gap_with_spin_orbit_eV": 2.77, "least_direct_gap_with_spin_orbit_eV": 2.79, "dimensions_of_bonding": 3, "is_polar": true, "nearest_neighbours_Å": {"Li–Br": 2.69, "Sn–Br": 2.82, "Na–Br": 2.84}, "neighbours": {"Na": "6 Br (3 at 2.84 and 3 at 2.96 Å) [NaBr₆ octahedron, angles 82 to 98°]", "Li": "6 Br (3 at 2.69 and 3 at 2.82 Å) [LiBr₆ octahedron, angles 82 to 98°]", "Sn1": "6 Br (3 at 2.82 and 3 at 3.22 Å)", "Sn2": "6 Br (3 at 2.85 and 3 at 3.16 Å)", "Br1": "1 Li at 2.69 Å, 2 Sn at 2.85 and 3.22 Å and 1 Na at 2.96 Å", "Br2": "2 Sn at 2.82 and 3.16 Å, 1 Li at 2.82 Å and 1 Na at 2.84 Å"}, "shortest_distances_of_other_pairs_Å": {"Li–Sn": 3.67, "Na–Sn": 3.67}, "lowest_mixture_of_other_formulas": [{"formula": "SnBr2", "space_group": "Pnma", "share_of_atoms": 0.6, "formation_energy_eV_per_atom": -0.832, "structure_is_from": "the Materials Project"}, {"formula": "LiBr", "space_group": "Fm-3m", "share_of_atoms": 0.2, "formation_energy_eV_per_atom": -1.736, "structure_is_from": "the Materials Project"}, {"formula": "NaBr", "space_group": "Fm-3m", "share_of_atoms": 0.2, "formation_energy_eV_per_atom": -1.8, "structure_is_from": "the Materials Project"}], "energy_above_that_mixture_meV_per_atom": 33}, "structure": {"cell": {"a": 7.388, "c": 19.436}, "sites": [["Na", "3a", 0, 0, 0], ["Li", "3a", 0, 0, 0.4994], ["Sn", "3a", 0, 0, 0.3104], ["Sn", "3a", 0, 0, 0.811], ["Br", "9b", 0.0576, 0.3407, 0.5678], ["Br", "9b", 0.0619, 0.7007, 0.0715]], "relaxed_in": "r²SCAN+rVV10", "before_relaxation": {"source": "a calculated one from the Alexandria database", "space_group": "R3", "cell": {"a": 7.482, "c": 20.09}, "sites": [["Na", "3a", 0, 0, 0], ["Li", "3a", 0, 0, 0.4979], ["Sn", "3a", 0, 0, 0.311], ["Sn", "3a", 0, 0, 0.8122], ["Br", "9b", 0.0482, 0.342, 0.566], ["Br", "9b", 0.0535, 0.6879, 0.0701]]}}, "notes_on_the_results": {"notes": ["Through its 6 Br, Na shares a face with 1 Sn, edges with 3 Sn, and corners with 6 Li and 3 Sn. Through its 6 Br, Li shares a face with 1 Sn, edges with 3 Sn, and corners with 6 Na and 3 Sn. Through its 6 Br, Sn1 shares a face with 1 Li, edges with 3 Na, and corners with 3 Li and 6 Sn (Sn–Br–Sn 124 to 127°). Through its 6 Br, Sn2 shares a face with 1 Na, edges with 3 Li, and corners with 3 Na and 6 Sn (Sn–Br–Sn 124 to 127°).", "No moments survive from a start with parallel spins.", "The band gap is indirect, from Γ to a point near k = (0.32, −0.3, 0.49). The least direct gap lies at Γ. Here k is in the reciprocal axes of the conventional cell."], "on_the_method": {"known_error": "On compounds with a large volume per atom in our tests, it missed measured formation enthalpies by 0.06 eV per atom and volumes by 1.7% on average. Its competing phases and elements may have used any of our builds. Put on one zero, their energies agreed within 0.13 meV per atom in nine of ten, but about one magnetic run in fifty ended in another state."}}, "run_times": {"relaxation_and_ground_state": ["The learned potential PET-MAD, first guess at the structure, which DFT may not use (10 atoms): 12 s on 4 vCPUs (Intel Xeon).", "r²SCAN+rVV10 single point, 3 runs (10 atoms): from 8 s (25 k-points) to 26 s (5×5×5 k-mesh) on 4 vCPUs (Intel Xeon), summing to 56 s.", "r²SCAN+rVV10 relaxation (10 atoms, 3×3×3 k-mesh, 7 steps): 37 s on 4 vCPUs (Intel Xeon).", "r²SCAN+rVV10 single point with band energies, 3 runs (10 atoms, 3×3×3 k-mesh): from 13 s (bands at 15 k-points) to 27 s (bands at 41 k-points) on 4 vCPUs (Intel Xeon), summing to 62 s.", "r²SCAN+rVV10+SOC single point with band energies, 2 runs (10 atoms, 25 k-points): 8 s (bands at 9 k-points) and 21 s (with a search for the band edges over many further k-points) on 16 vCPUs (Intel Xeon).", "Together these used 19 vCPU-minutes."]}}